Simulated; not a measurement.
{"formula": "Cd3PuO6", "space_group": "R-3", "property": "magnetic ground state among collinear orders", "method": {"name": "r²SCAN", "program": "dft", "known_error": "On compounds of Ce, Yb and the actinides in our tests, it told rightly whether a magnet has a net moment or is an antiferromagnet in 29 of 41, and gave moments to 30 of 43 that have no magnetic order."}, "notes": ["The moments are spins alone, and a site's is that within a sphere whose radius is about 0.4 of its atom's shortest bond.", "A label such as Pu1 counts that element's sites, in the structure's order.", "The values with spin–orbit coupling rest on a further run, with no atom moved and the spins started along c. All the others leave it out. A small change in an actinide's spin doesn't show that the coupling matters little.", "A partly filled 5f shell has several states in r²SCAN, and a calculation can end in one that is up to 0.1 eV per atom above the lowest, with another gap and another ranking of the magnetic orders.", "The moments on plutonium are the spins alone, without the orbital moment, which opposes the spin and is usually as large or larger. The real moments on plutonium, and their order, may be quite different, or they may vanish.", "r²SCAN puts the filled 5f levels of plutonium too high and the empty ones too low, so the real gap may be much wider than r²SCAN's, as it was by 1.5 to 2 eV in our tests of three dioxides.", "With spin–orbit coupling a gap in r²SCAN is usually too narrow, so it needn't be nearer the real one than the gap without."], "caution": "Some of these results are doubtful; see the notes after them.", "structure": {"cell": {"a": 9.393, "c": 11.386}, "sites": [["Cd", "18f", 0.0349, 0.2595, 0.211], ["Pu", "3a", 0, 0, 0], ["Pu", "3b", 0, 0, 0.5], ["O", "18f", 0.0154, 0.1864, 0.8833], ["O", "18f", 0.0325, 0.192, 0.4017]], "relaxed_in": "r²SCAN", "starting_structure": "a calculated one from the Alexandria database"}, "values": {"magnetic_order": "ferromagnetic", "kind_of_order_is_decided_in_this_method": true, "net_moment_μB_per_formula_unit": 2.0, "magnetisation_T": 0.16, "site_moments_μB": {"Pu1": 2.78, "Pu2": 1.23, "O1": -0.04, "O2": -0.07}, "with_spin_orbit": {"sizes_of_spin_moments_μB": {"Pu": {"from": 1.13, "to": 2.59}}, "net_spin_moment_μB_per_formula_unit": 1.9}, "without_it_on_the_same_k_points": {"sizes_of_spin_moments_μB": {"Pu": {"from": 1.23, "to": 2.78}}, "net_spin_moment_μB_per_formula_unit": 2.0}, "list_of_orders": [{"order": "parallel spins", "energy_meV_per_magnetic_atom": 0}, {"order": "spins opposed in none of the Pu1–Pu2 pairs at 5.69 Å, 2/3 at 5.75 Å and 2/3 of the Pu1–Pu1 pairs at 6.62 Å", "energy_meV_per_magnetic_atom": 0.6}, {"order": "spins opposed in half of the Pu1–Pu2 pairs at 5.69 Å, half at 5.75 Å and 1/3 of the Pu1–Pu1 pairs at 6.62 Å", "energy_meV_per_magnetic_atom": 0.8}, {"order": "spins opposed in all of the Pu1–Pu2 pairs at 5.69 Å, 1/3 at 5.75 Å and 2/3 of the Pu1–Pu1 pairs at 6.62 Å", "energy_meV_per_magnetic_atom": 0.9}]}, "ground_state": {"method": "r²SCAN", "program": "dft", "energy_above_hull_meV_per_atom": 23}, "notes_on_the_results": {"notes": ["By their coarse meshes of k-points, the list's energies can be several meV off.", "The lowest orders that were compared lie within 1 meV per magnetic atom of each other, so in this method the crystal would order only below about 10 K, if at all, unless other pairs of spins couple more strongly.", "Another structure of this formula, one built by analogy in space group P2_1/c, lies 6 meV per atom below the crystal.", "This is the lowest state found from eight collinear starts. The list's distances and energies, per Pu, are from rougher runs with fewer k-points, on the structure relaxed from parallel spins. With the full k-points, and relaxed only where that promised a gain, the best other state lies 0.6 meV per Pu higher. The list leaves out further states, from +0.9 up."]}}